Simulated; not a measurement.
{"formula": "RbGeSbO5", "space_group": "Pna2_1", "property": "electric field gradients and quadrupole couplings", "method": {"name": "r²SCAN", "program": "dft", "known_error": "In our tests on 74 crystals, 83 quadrupole couplings of various elements lay typically 10% from the measured ones, and within 25% four times in five, though small ones can be far off."}, "notes": ["The gradients are for atoms at rest. Vzz is the tensor's principal value of largest size. A coupling is the size of eQVzz/h, for the isotope's tabulated quadrupole moment Q (Stone, IAEA, INDC(NDS)-0833, 2021). A site's number counts its element's sites in the structure's order.", "Spin–orbit coupling is left out, which can move the gradients at and beside Sb. In our tests it moved some heavy elements' by next to nothing, and Bi's in Bi₂Se₃ by over half.", "The remaining notes are on the crystal's structure and ground state.", "The gap in r²SCAN is typically 20 to 30% too narrow, by our tests."], "caution": "Some of these results are doubtful; see the notes after them.", "values": {"sites": {"Rb1": {"Vzz_1e21_V_per_m2": -7.73, "asymmetry": 0.46, "isotope": "87Rb", "quadrupole_coupling_size_MHz": 25.0, "highest_NQR_line_MHz": 12.9}, "Rb2": {"Vzz_1e21_V_per_m2": -8.03, "asymmetry": 0.58, "isotope": "87Rb", "quadrupole_coupling_size_MHz": 25.9, "highest_NQR_line_MHz": 13.7}, "Ge1": {"Vzz_1e21_V_per_m2": 2.78, "asymmetry": 0.99, "isotope": "73Ge", "quadrupole_coupling_size_MHz": 13.2, "highest_NQR_line_MHz": 2.01}, "Ge2": {"Vzz_1e21_V_per_m2": -3.14, "asymmetry": 0.17, "isotope": "73Ge", "quadrupole_coupling_size_MHz": 14.9, "highest_NQR_line_MHz": 2.47}, "Sb1": {"Vzz_1e21_V_per_m2": 8.12, "asymmetry": 0.67, "Vzz_axis": "towards a neighbouring O", "isotope": "121Sb", "quadrupole_coupling_size_MHz": 107, "highest_NQR_line_MHz": 29.8}, "Sb2": {"Vzz_1e21_V_per_m2": 7.27, "asymmetry": 0.73, "Vzz_axis": "towards a neighbouring O", "isotope": "121Sb", "quadrupole_coupling_size_MHz": 95.4, "highest_NQR_line_MHz": 26.4}, "O1": {"Vzz_1e21_V_per_m2": 11.7, "asymmetry": 0.52, "isotope": "17O", "quadrupole_coupling_size_MHz": 7.26, "highest_NQR_line_MHz": 2.08}, "O2": {"Vzz_1e21_V_per_m2": 11.6, "asymmetry": 0.56, "isotope": "17O", "quadrupole_coupling_size_MHz": 7.16, "highest_NQR_line_MHz": 2.04}, "O3": {"Vzz_1e21_V_per_m2": 11.5, "asymmetry": 0.66, "isotope": "17O", "quadrupole_coupling_size_MHz": 7.1, "highest_NQR_line_MHz": 1.99}, "O4": {"Vzz_1e21_V_per_m2": 12.2, "asymmetry": 0.51, "isotope": "17O", "quadrupole_coupling_size_MHz": 7.56, "highest_NQR_line_MHz": 2.17}, "O5": {"Vzz_1e21_V_per_m2": 12.1, "asymmetry": 0.43, "isotope": "17O", "quadrupole_coupling_size_MHz": 7.48, "highest_NQR_line_MHz": 2.17}, "O6": {"Vzz_1e21_V_per_m2": 11.7, "asymmetry": 0.47, "isotope": "17O", "quadrupole_coupling_size_MHz": 7.27, "highest_NQR_line_MHz": 2.1}, "O7": {"Vzz_1e21_V_per_m2": 12.7, "asymmetry": 0.48, "isotope": "17O", "quadrupole_coupling_size_MHz": 7.84, "highest_NQR_line_MHz": 2.26}, "O8": {"Vzz_1e21_V_per_m2": 12.7, "asymmetry": 0.44, "isotope": "17O", "quadrupole_coupling_size_MHz": 7.88, "highest_NQR_line_MHz": 2.28}, "O9": {"Vzz_1e21_V_per_m2": 11.1, "asymmetry": 0.7, "isotope": "17O", "quadrupole_coupling_size_MHz": 6.86, "highest_NQR_line_MHz": 1.91}, "O10": {"Vzz_1e21_V_per_m2": 11.4, "asymmetry": 0.61, "isotope": "17O", "quadrupole_coupling_size_MHz": 7.05, "highest_NQR_line_MHz": 1.99}}}, "structure": {"cell": {"a": 13.428, "b": 6.727, "c": 10.818}, "sites": [["Rb", "4a", 0.1102, 0.1962, 0], ["Rb", "4a", 0.1139, 0.7774, 0.2443], ["Ge", "4a", 0.0006, 0.3198, 0.3159], ["Ge", "4a", 0.1807, 0.0087, 0.5648], ["Sb", "4a", 0.119, 0.5053, 0.5638], ["Sb", "4a", 0.2465, 0.7556, 0.817], ["O", "4a", 0.0084, 0.5394, 0.6803], ["O", "4a", 0.014, 0.4918, 0.4351], ["O", "4a", 0.103, 0.8346, 0.8353], ["O", "4a", 0.1045, 0.213, 0.5971], ["O", "4a", 0.1095, 0.8001, 0.5258], ["O", "4a", 0.109, 0.1772, 0.2994], ["O", "4a", 0.2211, 0.5475, 0.6907], ["O", "4a", 0.2224, 0.4662, 0.4381], ["O", "4a", 0.233, 0.5513, 0.945], ["O", "4a", 0.2372, 0.4567, 0.1869]], "relaxed_in": "r²SCAN", "starting_structure": "a measured one from the Crystallography Open Database"}, "ground_state": {"method": "r²SCAN", "program": "dft", "energy_above_hull_meV_per_atom": 0, "magnetic_order": "none"}, "notes_on_the_results": {"notes": ["By Löwdin's projections, Sb1's p orbital along the axis of Vzz holds 0.58 electrons, and the two across it 0.58 each on average; Sb2's p orbital along the axis of Vzz holds 0.57 electrons, and the two across it 0.58 each on average. These counts move charge from anions to cations, so they compare only between sites with like neighbours, and to about 0.03 electron. In our tests an imbalance of under 0.2 electron followed the gradient poorly.", "Where the asymmetry is near 1, Vzz's sign and axis say little."]}, "run_times": {"this_property": ["r²SCAN single point with electric field gradients (64 atoms, 54 k-points): 76 s on 16 vCPUs (Intel Xeon).", "r²SCAN single point (64 atoms, 54 k-points): 2.0 min on 16 vCPUs (Intel Xeon).", "Together these used 53 vCPU-minutes."]}}